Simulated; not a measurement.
{"formula": "SrCe2ZnN4", "space_group": "Cmcm", "property": "band gap", "method": {"name": "HSE06, without phonons or spin–orbit coupling, but for the values that name the coupling", "program": "dft", "known_error": "In our three tests on gaps that end in an empty f level, HSE06 without spin–orbit coupling lay 0 to 1.1 eV above the measured optical gap."}, "notes": ["HSE06's band edges were sought on its k-mesh, at points where the ground state's bands lie at or near their edges, and where its own levels pointed to a narrower gap. So a place that symmetry doesn't fix is usually taken from those bands, and is only rough.", "Coordinates of k are in the reciprocal axes of the conventional cell."], "structure": {"cell": {"a": 3.585, "b": 11.808, "c": 11.782}, "sites": [["Sr", "4c", 0, 0.0995, 0.25], ["Ce", "8f", 0, 0.3686, 0.0533], ["Zn", "4c", 0, 0.833, 0.25], ["N", "4a", 0, 0, 0], ["N", "4c", 0, 0.4291, 0.25], ["N", "8f", 0, 0.2565, 0.6077]], "relaxed_in": "r²SCAN", "starting_structure": "a calculated one from the Alexandria database"}, "values": {"band_gap_eV": 2.28, "gap_type": "indirect", "valence_top_at": "near k = (0.5, 0.5, 0.33)", "conduction_bottom_at": "zone-boundary point k = (0, 1, 0)", "least_direct_gap_eV": 2.49, "least_direct_gap_at": "near k = (0, 1, 0.47)", "band_gap_with_spin_orbit_eV": 2.21}, "ground_state": {"method": "r²SCAN", "program": "dft", "energy_above_hull_meV_per_atom": 0, "band_gap_eV": 1.4, "magnetic_order": "none"}, "notes_on_the_results": {"notes": ["The gap with spin–orbit coupling is HSE06's, less the 0.07 eV that the coupling takes from the gap in r²SCAN on this structure."]}, "run_times": {"this_property": ["HSE06 single point with band energies (16 atoms, 96 k-points, bands at 6 k-points): 5.8 min on 16 vCPUs (AMD EPYC).", "r²SCAN+SOC single point with band energies (16 atoms, 48 k-points, with a search for the band edges over many further k-points): 33 s on 16 vCPUs (AMD EPYC).", "Together these used 1.7 vCPU-hours.", "Of these, the runs added for a study of the band edges with spin–orbit coupling (methods run: r²SCAN+SOC) used 8.8 vCPU-minutes.", "A calculation may also rest on runs that weren't added for it."]}}